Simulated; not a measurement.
{"material": "amorphous Ta₈₃Hf₁₁Ti₆ oxide", "nominal_atomic_percent": {"Hf": 3.22, "O": 70.72, "Ta": 24.3, "Ti": 1.76}, "how_its_cells_were_made": "The learned potential PET-MAD-S 1.6 cooled 6 melts of about 99 atoms (starting temperature 4300 to 4400 K) at 94 to 98 K/ps, with its pressure corrected to DFT's, to 45% of their starting temperature, and then to 300 K in a few ps. VASP, in r²SCAN+rVV10 without spin, then relaxed each glass's atoms and volume at 0 K. Springs kept the hot anions from pairing. So fast a quench leaves more disorder than a real glass has, and the composition may really crystallise or unmix.", "cell": "Number 5 of 6. One cell's values scatter about the glass's.", "atoms_in_the_cell": {"Hf": 3, "O": 70, "Ta": 24, "Ti": 2}, "structure": {"method": "A learned potential's quench, last relaxed in r²SCAN+rVV10 by our DFT code.", "cubic_cell_side_angstrom": 10.939, "positions_angstrom": {"Hf": [[6.05, 8.63, 7.55], [2.92, 0.26, 7.04], [3.4, 4.68, 1.22]], "O": [[7.02, 4.94, 9.97], [4.44, 6.15, 0.15], [10.82, 7.87, 8.33], [2.88, 1.93, 5.68], [8.32, 2.45, 9.71], [10.67, 3.35, 0.31], [10.22, 1.02, 1.89], [8.31, 0.18, 0.41], [10.82, 3.22, 3.27], [0.01, 6.81, 2.68], [6.7, 3.13, 1.01], [9.76, 5.62, 10.1], [1.66, 9.21, 7.33], [5.35, 6.65, 8.28], [8.81, 0.32, 4.39], [3.09, 10.29, 2.13], [9.12, 9.54, 9.41], [4.47, 1.13, 7.99], [4.94, 8.84, 9.34], [10.04, 9.68, 6.5], [1.05, 0.68, 7.6], [2.75, 10.37, 5.11], [2.2, 3.26, 2.35], [9.3, 5.07, 1.92], [6.42, 7.11, 2.75], [6.22, 1.31, 9.95], [5.85, 7.8, 5.65], [4.49, 9.68, 6.82], [8.46, 9.41, 2.47], [5.94, 2.66, 4.87], [8.79, 4.55, 7.89], [6.71, 10.24, 8.75], [5.09, 9.81, 3.75], [7.92, 7.24, 8.26], [0.66, 10.14, 9.98], [2.81, 8.44, 0.04], [4.67, 5.91, 4.46], [4.52, 1.69, 2.77], [1.72, 1.25, 0.46], [4.21, 0.2, 0.23], [8.73, 3.29, 5.57], [0.9, 9.76, 1.62], [0.92, 7.05, 5.3], [9.42, 0.58, 8.1], [2.87, 6.11, 2.51], [7.22, 4.67, 3.69], [0.51, 5.57, 7.21], [10.87, 9.18, 4.06], [2.2, 4.59, 4.74], [7.4, 1.38, 6.94], [7.37, 9.62, 6.33], [2.54, 6.68, 8.71], [2.98, 10.54, 9.19], [10.86, 3.21, 8.35], [4.32, 3.51, 10.62], [1.36, 1.03, 3.43], [4.88, 4.2, 2.46], [10.02, 5.28, 4.9], [8.24, 2.47, 2.98], [5.91, 9.45, 1.1], [6.84, 5.23, 6.22], [7.92, 7.57, 0.06], [10.6, 7.67, 0.18], [1.5, 5.34, 0.49], [6.68, 0.82, 2.35], [3.2, 7.34, 6.13], [0.39, 2.85, 5.78], [2.72, 8.32, 3.81], [6.16, 3.62, 8.05], [8.41, 7.24, 4.54]], "Ta": [[0.07, 10.16, 8.19], [1.77, 2.72, 4.49], [6.88, 5.58, 8.2], [6.09, 2.87, 2.86], [7.23, 8.32, 1.59], [6.53, 6.39, 4.55], [6.98, 3.08, 6.32], [2.83, 6.32, 4.32], [9.13, 4.09, 3.52], [2.25, 10.32, 0.13], [8.56, 0.45, 2.47], [10.77, 5.95, 0.9], [9.39, 7.73, 9.6], [8.62, 10.89, 6.23], [8.03, 0.44, 9.56], [6.07, 3.22, 10.21], [9.68, 3.73, 9.61], [10.34, 4.22, 6.62], [0.7, 2.27, 1.6], [4.89, 10.87, 2.13], [1.56, 7.3, 7.2], [3.85, 7.38, 9.88], [1.54, 9.97, 3.34], [10.28, 7.39, 4.28]], "Ti": [[4.06, 9.05, 5.06], [4.84, 0.0, 9.34]]}}, "density": {"method": "The volume that VASP's r²SCAN+rVV10 gave after the learned potential's quench.", "known_error": "It was 4% from the measured density (root mean square) in 45 oxide glasses and dense films.", "g_per_cm3": 7.73}, "thermal_conductivity": {"method": "Calculated by the harmonic theory of Allen and Feldman, in r²SCAN+rVV10 without spin, by our plane-wave PAW DFT code. That relaxed the cell's atoms again at its volume, to 0.003 eV/Å, and found its force constants by perturbation theory, at 500 eV and Γ. They were interpolated to 4×4×4 wavevectors, with the long-ranged forces of the Born charges. A mode's diffusivity sums its couplings to the others by the heat flux, and we gave that sum's delta function a Gaussian's standard deviation of 1.1 meV, which is four spacings of the lower half of the modes. The modes have Bose–Einstein statistics, and the structure is frozen at every temperature. Anharmonicity, the long free paths of sound waves, any electrons' heat and a film's interfaces are left out.", "known_error": "It usually reads low, and it failed its check on films. For about 55 bulk oxide glasses at room temperature, it gave a median 0.8 of the measured value, and 0.65 to 1.1 for eight in ten. About a quarter of those were measured as diffusivities, which we multiplied by our own heat capacities. For 19 oxide and nitride films the median was 0.8 too, but that range was 0.5 to 1.6, and it predicted the changes between one laboratory's films no better than assuming none. In–Zn and In–Ga–Zn oxides read 0.45 to 0.75, and no oxide of Hf or Zr could be checked. Other temperatures are nearly unchecked, and the cold values can be much lower still, as Si₃N₄'s was at 100 K.", "at_300_k_w_per_m_k": 0.719, "along_x_y_and_z_at_300_k_w_per_m_k": [0.681, 0.716, 0.759], "by_temperature_w_per_m_k": {"100 K": 0.37, "150 K": 0.501, "200 K": 0.596, "250 K": 0.666, "300 K": 0.719, "400 K": 0.787, "500 K": 0.828, "600 K": 0.853}}, "dielectric_response": {"method": "Perturbation theory in r²SCAN+rVV10 by our DFT code, on a shifted 2×2×2 mesh, with the ions' part from the harmonic modes at Γ. One soft mode can dominate that part in a cell.", "known_error": "These weren't themselves checked against measurements. In 356 oxide cells both constants were a median 2% above those of a method in VASP, whose static constant erred by about 25% against measured oxides. That one was 1.6 to 1.8 times too high for five of nine films with much La or Zr, and only 0.4 to 0.6 of the four highest measured constants, those of Nb₂O₅, SrTa₂O₆, LaLuO₃ and a bismuth borate.", "electronic_dielectric_constant": 4.5, "static_dielectric_constant": 21.0, "mean_born_charges_e": {"Hf": 5.78, "O": -2.53, "Ta": 6.27, "Ti": 4.76}}, "run_times": ["r²SCAN+rVV10 relaxation, perturbation theory with a field and Allen–Feldman sums in our DFT code (99 atoms): 583 s on 16 vCPUs (AMD EPYC)."]}